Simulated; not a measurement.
{"series": "The hop of an interstitial P in crystals with a gap, at the charge -1", "what_changes": "the host", "about": "These values are gathered from the members' own records, and the series may have further members that aren't given here. A pair of members is compared in the methods that have both. The methods disagree on it if two put it in opposite orders, each by more than any stated margin, and it's otherwise too close to tell if one is within that margin. Signs are counted likewise. A percentage is null where the mean size is within the margin. Agreement between methods doesn't show that they're right.", "quantities": [{"quantity": "the migration volume, in Å³", "methods_and_checks": ["Plane-wave PAW DFT, from supercells' stresses, with each method on its own lattice. This kind missed its check against measurements. The main methods missed five measured migration volumes, all small, by 93% of their mean size on average. Only one was in a host with a gap, germanium, where r²SCAN has the right sign but over twice the size. No saddle's anisotropy was checked. A migration volume can depend on the supercell's size, mostly in oxides and Ge. In r²SCAN a larger supercell changed 13 of 77 migration volumes by over 10% and 0.5 Å³, with a median of 19% among those. Ten of them were among the 32 in oxides, and two among the five in Ge."], "members": [{"member": "4H-SiC", "note": "In its lowest form the added P has taken a site of C, and the lattice nearby has made room for the C that it ousted."}, {"member": "SiGe ordered as zinc blende", "note": "The atom that moves most is Si.", "r²SCAN": 0.8}, {"member": "bixbyite Sc2O3", "note": "The atom that moves most is O. In its lowest form the added P has taken a site of O, and the atom between the sites is the O that it ousted."}, {"member": "bixbyite Y2O3", "note": "The atom that moves most is O."}, {"member": "fluorite-type CaF2", "note": "In its lowest form the added P has taken a site of F, and the atom between the sites is the F that it ousted.", "r²SCAN": -1.9, "PBEsol": -1.5}, {"member": "hexagonal La2O3", "note": "In its lowest form the added P has taken a site of O, and the atom between the sites is the O that it ousted."}, {"member": "monoclinic HfO2"}, {"member": "orthorhombic Si2N2O"}, {"member": "polar Hf0.5Zr0.5O2 with its cations ordered", "note": "In its lowest form the added P has taken a site of O, and the lattice nearby has made room for the O that it ousted."}, {"member": "polar orthorhombic HfO2"}, {"member": "rhombohedral LaAlO3", "note": "This volume probably depends on the supercell."}, {"member": "rock-salt MgO"}, {"member": "wurtzite AlN"}, {"member": "wurtzite BeO"}, {"member": "zinc-blende AlAs", "HSE06": 0.8}, {"member": "zinc-blende BAs", "r²SCAN": 1.5, "HSE06": 1.6}, {"member": "zinc-blende GaAs", "HSE06": 1.4, "PBEsol": 3.3}, {"member": "zinc-blende ZnS", "HSE06": 0.6}, {"member": "zinc-blende ZnSe", "note": "The atom that moves most is Zn. The stress and the energies under pressure disagree on this volume.", "PBEsol": -1.4, "DD-r²SCAN": -0.1}, {"member": "zircon-type HfSiO4", "HSE06": 0.0}, {"member": "zircon-type ZrSiO4"}, {"member": "α-Al2O3"}, {"member": "α-quartz"}, {"member": "β-Si3N4", "r²SCAN": -1.7, "HSE06": -1.8, "PBEsol": -1.8}]}]}